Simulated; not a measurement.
{"material": "amorphous Si₂₅Sb₁₅Se₆₀", "nominal_atomic_percent": {"Sb": 15.0, "Se": 60.0, "Si": 25.0}, "how_its_cells_were_made": "A learned potential (a NEP) cooled 6 melts of about 100 atoms (starting temperature 1200 K) at 0.7 K/ps, under 0.3 GPa, and another, PET-MAD, annealed them. VASP, in r²SCAN+rVV10 without spin, then relaxed each glass's atoms and volume at 0 K. The melts were cooled under a load, which was chosen to bring six trial glasses near their measured densities. So fast a quench leaves more disorder than a real glass has, and the composition may really crystallise or unmix.", "cells": 6, "density": {"method": "The volume that VASP's r²SCAN+rVV10 gave after the learned potential's quench.", "known_error": "It was about 4% under the measured density in 32 chalcogenide glasses and films.", "g_per_cm3": 3.84}, "thermal_conductivity": {"method": "Calculated by the harmonic theory of Allen and Feldman, in r²SCAN+rVV10 without spin, by our plane-wave PAW DFT code. That relaxed each cell's atoms again at its volume, to 0.003 eV/Å, and found its force constants by perturbation theory, at 300 eV and Γ. They were interpolated to 4×4×4 wavevectors, with the long-ranged forces of the Born charges. Those forces are left out in cell 6, where the filled and empty levels at that k-point, which may be a defect's, lie within 0.5 eV, and the levels there are smeared by 0.05 eV. A mode's diffusivity sums its couplings to the others by the heat flux, and we gave that sum's delta function a Gaussian's standard deviation of 0.43 to 0.48 meV, which is four spacings of the lower half of the modes. The modes have Bose–Einstein statistics, and the structure is frozen at every temperature. Anharmonicity, the long free paths of sound waves, any electrons' heat and a film's interfaces are left out.", "known_error": "It usually reads low, and it failed its check on changes. For about 35 chalcogenide glasses and films at room temperature, it gave a median of about 0.75 of the measured value, and 0.6 to 1.15 for eight in ten. Most bulk selenides read about 0.7, as did Ge₂Sb₂Te₅, the best-measured film, while one laboratory's films and two Te-rich glasses mostly read high. It followed the changes among bulk Ge–Ga–Se glasses, but among like tellurides it did worse than assuming none. Other temperatures are unchecked, and many such glasses soften or crystallise below 600 K.", "numerical_tests": "In tests on about ten chalcogenide cells, another k-point moved the value at 300 K by up to 4%, and the recommended 500 eV by about 1% at most. Leaving out the Born charges' forces lowered it by 2 to 6%. VASP's force constants, with our own sum, gave 7% more in one cell. Twice the atoms moved GeSe₂'s by −1 ± 3%.", "at_300_k_w_per_m_k": 0.136, "its_standard_error_over_the_cells": 0.002, "by_cell_at_300_k_w_per_m_k": {"1": 0.129, "2": 0.138, "3": 0.139, "4": 0.146, "5": 0.135, "6": 0.132}, "thermal_diffusivity_at_300_k_mm2_per_s": 0.114, "by_temperature_w_per_m_k": {"100 K": 0.116, "150 K": 0.125, "200 K": 0.131, "250 K": 0.134, "300 K": 0.136, "400 K": 0.139, "500 K": 0.14, "600 K": 0.141}}, "minimum_thermal_conductivity": {"method": "Cahill and Pohl's formula, for comparison, with the speeds of sound from Voigt's averages of VASP's r²SCAN+rVV10 elastic constants. For those a learned potential proposed how the ions follow a strain.", "known_error": "It reads high. For about 35 chalcogenides, the value at 300 K was a median 1.3 times the measured one, and 1.1 to 2.1 for eight in ten. Such cells' Young's moduli average about 14% under the measured ones, so the speeds are probably a little low.", "longitudinal_and_transverse_speeds_km_per_s": [2.27, 1.24], "at_300_k_w_per_m_k": 0.26, "at_high_temperature_w_per_m_k": 0.26}, "thermodynamics": {"method": "Our harmonic sums over the same r²SCAN+rVV10 modes of our DFT code, at constant volume.", "known_error": "They weren't checked against measurements. They leave out anharmonicity, expansion, the glass transition and the configurational entropy.", "heat_capacity_j_per_g_k": {"100 K": 0.21, "150 K": 0.256, "200 K": 0.283, "250 K": 0.301, "300 K": 0.312, "400 K": 0.324, "500 K": 0.331, "600 K": 0.334}, "vibrational_entropy_at_300_k_j_per_k_and_mole_of_atoms": 37.4, "zero_point_energy_mev_per_atom": 35.0}, "vibrations": {"method": "Our sums over the same harmonic r²SCAN+rVV10 modes and Allen–Feldman diffusivities of our DFT code, with the cells pooled. A participation ratio is 1 where all atoms share a mode's energy equally.", "known_error": "They weren't checked against measurements. In four cells of various glasses, VASP's wavenumbers agreed within about 5 cm⁻¹ (root mean square). So small a cell describes the lowest band poorly, and overstates a localised mode's participation ratio.", "columns": ["per cent of the modes", "their mean diffusivity in mm²/s", "per cent of the conductivity at 300 K", "their mean participation ratio at Γ", "per cent of the infrared intensity at Γ, by the Born charges of cells 1, 2, 3, 4 and 5"], "by_wavenumber_per_cm": {"0 to 50": [14.4, 0.309, 42.8, 0.38, 0.8], "50 to 100": [21.8, 0.148, 30.8, 0.36, 2.9], "100 to 150": [16.9, 0.076, 12.1, 0.31, 3.6], "150 to 200": [10.6, 0.036, 3.4, 0.15, 6.1], "200 to 250": [11.3, 0.022, 2.2, 0.11, 4.1], "250 to 300": [0.7, 0.004, 0.0, 0.05, 1.2], "300 to 350": [2.7, 0.006, 0.1, 0.04, 5.4], "350 to 400": [5.9, 0.067, 2.9, 0.1, 38.9], "400 to 450": [8.4, 0.066, 3.8, 0.11, 24.7], "450 to 500": [6.3, 0.043, 1.7, 0.11, 11.3], "500 to 550": [1.1, 0.005, 0.0, 0.03, 1.0]}}, "dielectric_response": {"method": "Perturbation theory in r²SCAN+rVV10 by our DFT code, on one shifted k-point, with the ions' part from the harmonic modes at Γ. One soft mode can dominate that part in a cell, so these are medians over cells 1, 2, 3, 4 and 5.", "known_error": "These weren't checked against measurements, and defect levels in a quenched cell's gap can inflate them. In 99 chalcogenide cells the electronic constant was a median 6% above that of a method in VASP, and the static one 9%. In cell 1, the program warned that the k-points may be too few for this response.", "electronic_dielectric_constant": 6.11, "static_dielectric_constant": 8.84, "mean_born_charges_e": {"Sb": 1.48, "Se": -1.31, "Si": 2.3}}, "run_times": ["r²SCAN+rVV10 relaxation, perturbation theory with a field and Allen–Feldman sums in our DFT code, 5 runs (96 to 104 atoms): 879 to 1,157 s each on 16 vCPUs (AMD EPYC).", "r²SCAN+rVV10 relaxation, perturbation theory and Allen–Feldman sums in our DFT code (104 atoms): 2,594 s on 16 vCPUs (AMD EPYC)."]}